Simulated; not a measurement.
{"formula": "In4Sn3O12", "space_group": "P1", "property": "self-trapping of a carrier as a small polaron", "of": {"carrier": "electron"}, "method": {"name": "r²SCAN supercell at one k-point, searched from several distortions in PBEsol, with the carrier's self-interaction avoided by taking its energy from an orbital of the distorted, neutral cell and its forces from a run with a twentieth of it", "program": "VASP 6.6.1, with our DFT code for the permittivities", "known_error": "In 34 cases in oxides and halides, of which only three were free holes, it agreed with measurement on whether a carrier traps itself."}, "notes": ["Only a few of the crystal's bonds and sites were distorted, so a trap elsewhere isn't ruled out.", "The values leave out spin–orbit coupling.", "The remaining notes are on the crystal's structure and ground state.", "The gap of an oxide of Zn, Cd, In or tetravalent Sn in r²SCAN is often half the real one."], "caution": "Some of these results are doubtful; see the notes after them.", "values": {"trapping_energy_eV": 0.0}, "structure": {"cell": {"a": 6.184, "b": 6.242, "c": 6.273, "alpha": 99.47, "beta": 99.46, "gamma": 99.46}, "sites": [["In", "1a", 0, 0, 0], ["In", "1a", 0.0924, 0.5525, 0.2547], ["In", "1a", 0.5343, 0.2897, 0.18], ["In", "1a", 0.7058, 0.8153, 0.4666], ["Sn", "1a", 0.2558, 0.0831, 0.5444], ["Sn", "1a", 0.3968, 0.6902, 0.8627], ["Sn", "1a", 0.7922, 0.3746, 0.7243], ["O", "1a", 0.0781, 0.5859, 0.9063], ["O", "1a", 0.2159, 0.2647, 0.294], ["O", "1a", 0.3022, 0.7595, 0.5544], ["O", "1a", 0.3403, 0.0032, 0.9568], ["O", "1a", 0.4521, 0.373, 0.7511], ["O", "1a", 0.478, 0.6252, 0.1739], ["O", "1a", 0.574, 0.105, 0.4609], ["O", "1a", 0.7147, 0.7684, 0.8058], ["O", "1a", 0.8106, 0.2736, 0.0248], ["O", "1a", 0.8144, 0.4975, 0.4479], ["O", "1a", 0.9856, 0.1179, 0.6822], ["O", "1a", 0.9841, 0.8667, 0.2874]], "relaxed_in": "r²SCAN", "starting_structure": "a calculated one from the Materials Project"}, "ground_state": {"method": "r²SCAN", "program": "our DFT code", "energy_above_hull_meV_per_atom": 40, "magnetic_order": "none"}, "notes_on_the_results": {"notes": ["The supercell has 76 atoms, and its images lie 9.5 Å apart. In that cell, at one mean-value k-point, away from Γ, VASP relaxed five starting distortions with PBEsol, in which none bound the electron, and then the likeliest of them with r²SCAN. In r²SCAN, at that k-point, the undistorted cell's lowest empty orbital is 47% on O, 27% on Sn and 26% on In, counting only what lies within spheres about the atoms, which would miss much of it if it is s-like.", "No self-trapped electron was found. From the likeliest starting structure it spread too far to count as localised in both functionals, even when the forces that it exerts on the atoms were artificially increased. So the trapping energy is given as 0. A large polaron, wider than the cell, isn't ruled out.", "A starting distortion around a single atom was calculated for Sn and In, and for no other element. A lower state may have been missed, since the starting structures covered two of the three sites of Sn and two of the four sites of In.", "Another form of this crystal is 1 meV per atom lower, so this one may be unstable to a distortion that this supercell can't hold."]}, "run_times": {"this_property": ["Our DFT code, r²SCAN single point (19 atoms, 48 k-points): 17 s on 4 vCPUs (AMD EPYC).", "Our DFT code, r²SCAN DFPT Γ-point phonons, permittivity and Born charges with their ground state (19 atoms, 75 k-points, further k-points of its own for the field's response): 5.1 min on 16 vCPUs (AMD EPYC).", "pydefect, finite-size charge corrections, 2 runs: 2 s each on 4 vCPUs."]}}